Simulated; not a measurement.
{"formula": "Li2MgIr", "space_group": "P-43m", "property": "Bader charges", "method": {"name": "r²SCAN, with Bader's analysis of the density", "program": "our DFT code", "known_error": "In our tests on over 100 crystals, our DFT code's and VASP's mean charges of an element differed by 0.01 e in the median, and by about 0.3 e at most, in perchlorates, where our DFT code's match a calculation with all the electrons."}, "notes": ["A Bader charge is not an oxidation state: in a salt it's usually smaller, and in an alloy it also counts how the atoms share the space.", "Our own script averages the atoms' charges, and gives any maximum of the density on a bond between two like atoms of a non-metal or metalloid to those atoms.", "Electrons between the atoms, as in an electride, count as an atom's unless the density has a maximum there.", "The values leave out spin–orbit coupling."], "values": {"mean_charges_e": {"Li": 0.84, "Mg": 1.49, "Ir": -3.16}, "mean_basin_volumes_Å3": {"Li": 3.4, "Mg": 6.4, "Ir": 44.9}}, "structure": {"cell": {"a": 6.151}, "sites": [["Li", "1a", 0, 0, 0], ["Li", "3d", 0.5, 0, 0], ["Li", "4e", 0.2308, 0.2308, 0.2308], ["Mg", "1b", 0.5, 0.5, 0.5], ["Mg", "3c", 0, 0.5, 0.5], ["Ir", "4e", 0.7526, 0.7526, 0.7526]], "relaxed_in": "r²SCAN", "starting_structure": "a calculated one from the Materials Project"}, "ground_state": {"method": "r²SCAN", "program": "our DFT code", "energy_above_hull_meV_per_atom": 122, "magnetic_order": "none"}, "run_times": {"this_property": ["Our DFT code, r²SCAN single point with Bader charges (16 atoms, 500 k-points): 27 s on 4 vCPUs (AMD EPYC)."]}}